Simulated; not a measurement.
{"formula": "V4O5(AsO4)2", "space_group": "P1", "property": "spontaneous polarisation and its reversal", "method": {"name": "r²SCAN, with a search for a non-polar structure from which the Berry phase could be followed, at 0 K", "program": "The DFT code, with our own scripts for that search", "known_error": "The error of these figures isn't known, since our tests against measurement counted no such run."}, "notes": ["Of six far references that were found, DFT was given only the two that a learned potential, PET-OMat, chose after relaxing each itself. No value here is the potential's.", "References were sought only in the cell of the crystal's magnetic order. An antipolar order that needs a larger cell wasn't tried, and could lie far lower, even below the crystal.", "The search can miss a real ferroelectric, as in our tests it did NaNO₂, which reverses by turning its groups.", "The remaining notes are on the crystal's structure and ground state.", "r²SCAN can choose the wrong magnetic order, or give one to a crystal that really has none."], "caution": "Some of these results are doubtful; see the notes after them.", "values": {"spontaneous_polarisation_μC_per_cm2": null, "switching_barrier_upper_bound_meV_per_atom": null, "polar_well_depth_upper_bound_meV_per_atom": null, "ideal_switching_field_upper_bound_MV_per_cm": null}, "structure": {"cell": {"a": 4.938, "b": 4.955, "c": 8.803, "alpha": 79.54, "beta": 89.58, "gamma": 80.66}, "sites": [["V", "1a", 0, 0, 0], ["V", "1a", 0.1971, 0.1664, 0.3865], ["V", "1a", 0.4942, 0.2846, 0.7416], ["V", "1a", 0.7703, 0.8267, 0.3251], ["As", "1a", 0.5175, 0.4963, 0.0959], ["As", "1a", 0.952, 0.7339, 0.685], ["O", "1a", 0.0302, 0.039, 0.2126], ["O", "1a", 0.1922, 0.619, 0.0416], ["O", "1a", 0.2384, 0.1371, 0.895], ["O", "1a", 0.2866, 0.6481, 0.7305], ["O", "1a", 0.3799, 0.2028, 0.5835], ["O", "1a", 0.4669, 0.8062, 0.4063], ["O", "1a", 0.5186, 0.266, 0.2646], ["O", "1a", 0.6775, 0.7675, 0.1193], ["O", "1a", 0.6867, 0.326, 0.9636], ["O", "1a", 0.7923, 0.9296, 0.8109], ["O", "1a", 0.8051, 0.4628, 0.6663], ["O", "1a", 0.9364, 0.9455, 0.5045], ["O", "1a", 0.9975, 0.4849, 0.3652]], "relaxed_in": "r²SCAN", "starting_structure": "a calculated one from the Materials Project"}, "ground_state": {"method": "r²SCAN", "program": "dft", "energy_above_hull_meV_per_atom": 24, "magnetic_order": "antiferromagnetic", "kind_of_order_is_decided_in_this_method": false}, "notes_on_the_results": {"notes": ["This run failed a check, so its figures are only in these notes, as calculated, and aren't given as values. The non-polar structure that was found is so distant that, without a firm path to it, it says little of the polar well.", "No polarisation or barrier is given. The reference is a non-polar structure halfway to the reversed crystal, but its moments aren't the crystal's. Each atom is taken straight to a nearby place of its kind in the reversed copy, so routes on which a group turns far, and most on which layers slide, aren't tried.", "Relaxed with its symmetry held, the reference has space group P-1, and came out 84.6 meV per atom above the crystal.", "With its own axes and origin, it has a = 4.961 Å, b = 5.101 Å, c = 9.46 Å, alpha = 75.72°, beta = 87.07° and gamma = 80.25°, with V at 2i (0.1612, 0.2755, 0.5314), V at 2i (0.2548, 0.1609, 0.8906), As at 2i (0.3027, 0.3769, 0.1975), O at 1a (0, 0, 0), O at 2i (0.0255, 0.5205, 0.849), O at 2i (0.179, 0.0946, 0.7037), O at 2i (0.1956, 0.6215, 0.5156), O at 2i (0.3144, 0.1637, 0.3724), O at 2i (0.4482, 0.1842, 0.0805) and O at 2i (0.4583, 0.6352, 0.209).", "The search found only far references, which take a large shear, or a shift of over 1.2 Å for some atom or 0.56 Å as a root mean square. A real crystal may well not switch by so long a route.", "The remaining notes are on the crystal's structure and ground state.", "The magnetic order is undecided, since the lowest states are too close to rank with confidence.", "The gap depends on the order: in r²SCAN and on the same k-points, another state, with a net moment of 4.0 μB per formula unit, has a gap that is 0.09 eV narrower.", "Without a U, the gap in r²SCAN of a compound with moments on an open d shell can be several times too narrow."]}, "run_times": {"this_property": ["The learned potential PET-OMat, screening of polarisation-switching paths (38 atoms, 6 paths): 78 s on 4 vCPUs (AMD EPYC).", "r²SCAN relaxation, 5 runs (38 atoms, spin-polarised): from 43 s (48 k-points, 2 steps) to 5.3 min (48 k-points, 14 steps) on 16 vCPUs (Intel Xeon), summing to 16 min.", "r²SCAN single point (38 atoms, 96 k-points, spin-polarised): 80 s on 16 vCPUs (Intel Xeon).", "r²SCAN relaxation, unconverged (38 atoms, 48 k-points, spin-polarised, 30 steps): 10 min on 16 vCPUs (Intel Xeon).", "r²SCAN single point with band energies, 2 runs (38 atoms, 96 k-points, spin-polarised): 1.7 min (bands at 47 k-points) and 3.6 min (bands at 189 k-points) on 16 vCPUs (Intel Xeon).", "Together these used 8.7 vCPU-hours."]}}